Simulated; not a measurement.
{"formula": "Hf2Co2Cu", "space_group": "Immm", "property": "magnetic moments under pressure", "method": {"name": "r²SCAN, from cells of slightly less and more volume with the shape and atoms relaxed, at 0 K", "program": "dft", "known_error": "In our tests of r²SCAN on three strongly magnetic metals, the net moment's fall with pressure was within 12% of the measured one in two of them, but three times too small in YFe₂, and in 29 crystals whose d ln m/d ln V was 1 or more, another meta-GGA found no magnetic order in half, and typically differed by a factor of two in the rest."}, "notes": ["The values leave out spin–orbit coupling.", "The remaining notes are on the crystal's structure and ground state.", "r²SCAN puts the magnetic metals Cr, Fe and Co too low in energy beside many of their compounds, so one that has been made can seem unstable, most of all where that element is among its competing phases.", "r²SCAN can give a metal moments that are too large, or that the real one lacks, and can choose the wrong order."], "structure": {"cell": {"a": 4.028, "b": 5.079, "c": 7.352}, "sites": [["Hf", "4i", 0, 0, 0.2896], ["Co", "4g", 0, 0.2836, 0], ["Cu", "2b", 0, 0.5, 0.5]], "relaxed_in": "r²SCAN", "starting_structure": "a calculated one from the Alexandria database"}, "values": {"log_moment_slope_with_log_volume": 2.98, "hydrostatic_bulk_modulus_GPa": 162}, "ground_state": {"method": "r²SCAN", "program": "dft", "energy_above_hull_meV_per_atom": 118, "magnetic_order": "antiferromagnetic"}, "notes_on_the_results": {"notes": ["With 2% less and more volume (steps of 0.02 in ln V), and the shape and atoms relaxed, in the same magnetic order, the pressure changes by +3.37 and −3.10 GPa, which is a bulk modulus of 162 GPa. Each 1% of volume changes a by 0.36%, b by 0.34% and c by 0.30%.", "The integral of the spin density's size, which is 0.45 μB per atom, changes by −6.04% when squeezed and by +5.87% when stretched, so d ln m/d ln V is 2.98."]}, "run_times": {"this_property": ["r²SCAN relaxation in a fixed cell, 6 runs (10 atoms, 560 k-points, spin-polarised): from 15 s (2 steps) to 96 s (3 steps) on 16 vCPUs, summing to 5.9 min."]}}